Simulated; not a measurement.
{"formula": "MnV5O12", "space_group": "C2", "property": "piezoelectric response", "method": {"name": "r²SCAN+U (U = 1.7 eV on Mn and 1 eV on V), from the Berry phases and stresses of strained cells, the Born charges and the vibrations at Γ, at 0 K, with those charges from Berry phases, and with the electronic permittivity in HSE06, in its magnetic order", "program": "dft", "known_error": "In our tests of r²SCAN on three crystals like wurtzite, d₃₃ was 2 to 20% from the measured one, and a soft crystal's coefficients, or those whose electrons' and atoms' parts largely cancel, can be much further off; none of those tests was on a magnet."}, "notes": ["Perturbation theory here doesn't take r²SCAN with spin, so the electronic permittivity, on which k² and g rest in part, is HSE06's. In our tests HSE06's electronic permittivity was 5% below the measured one in MnO, and 7 to 25% below PBEsol+U's in four oxides.", "The coefficients are the independent ones of one domain, in Voigt's notation, with x along a and y in the plane of a and b. e is for a held strain, and d for a free crystal. Both change sign in the inverted crystal.", "The remaining notes are on the crystal's structure and ground state.", "In our tests on oxides, the gap in r²SCAN with a U missed measured ones by 0.5 eV on average, and was about as often too wide as too narrow.", "r²SCAN+U can choose the wrong magnetic order, or give one to a crystal that really has none."], "values": {"largest_longitudinal_e_C_per_m2": 0.34, "largest_longitudinal_d_pC_per_N": 3.7, "largest_shear_d_pC_per_N": 6.3, "size_of_hydrostatic_d_pC_per_N": 3.0, "largest_longitudinal_g_mV_m_per_N": 39.6, "largest_thickness_coupling_k2_percent": 1.3, "largest_shear_thickness_coupling_k2_percent": 1.3, "largest_clamped_film_e31f_C_per_m2": 0.15, "largest_harvesting_figure_GPa": 0.22, "e_C_per_m2": {"e14": 0.01, "e16": -0.2, "e21": -0.19, "e22": -0.34, "e23": -0.02, "e25": 0.09, "e34": -0.12, "e36": -0.13}, "d_pC_per_N": {"d14": -0.4, "d16": -3.9, "d21": -0.5, "d22": -3.7, "d23": 1.2, "d25": 1.9, "d34": -4.9, "d36": -3.1}, "elastic_constants_GPa": {"C11": 112, "C12": 50.7, "C13": 43.2, "C22": 92.6, "C23": 38.1, "C33": 114, "C44": 26.7, "C55": 33.1, "C66": 50.4, "C15": -0.4, "C25": -6.2, "C35": 1.2, "C46": -5.0}}, "structure": {"cell": {"a": 10.031, "b": 9.048, "c": 5.798, "beta": 110.53}, "sites": [["Mn", "2a", 0, -0.0004, 0], ["V", "2b", 0, 0.8233, 0.5], ["V", "4c", 0.2002, 0.4991, 0.4878], ["V", "4c", 0.2039, 0.3204, 0.9957], ["O", "4c", 0.1157, 0.8369, 0.8742], ["O", "4c", 0.1185, 0.9878, 0.4044], ["O", "4c", 0.134, 0.4177, 0.1924], ["O", "4c", 0.1391, 0.671, 0.4728], ["O", "4c", 0.1432, 0.3972, 0.6974], ["O", "4c", 0.1539, 0.1462, 0.9825]], "relaxed_in": "r²SCAN+U (U = 1.7 eV on Mn and 1 eV on V)", "starting_structure": "a calculated one from the Alexandria database"}, "ground_state": {"method": "r²SCAN+U", "program": "dft", "energy_above_hull_meV_per_atom": 40, "magnetic_order": "ferromagnetic"}, "notes_on_the_results": {"notes": ["The longitudinal e is largest in size along (x, y, z) = (0.46, 0.88, 0.05), at −0.34 C/m². Of that, −0.12 comes from the electrons with the atoms held, and −0.22 from the atoms' shifts, to which the vibration at 916 cm⁻¹ (76% O and 24% V, by kinetic energy) gives −0.34.", "A plate's most nearly longitudinal thickness vibration has a coupling k² of up to 1.3%, with the plate's normal along b. Along it, the static permittivity with the cell held is 10.5, and the stiffness against stretching is 93 GPa. A shear thickness vibration's k² is up to 1.3%, with the normal along (x, y, z) = (0.75, 0.00, 0.67). Its motion is along (x, y, z) = (0.00, 1.00, 0.00), with an e of 0.22 C/m² in size and a stiffness at zero field of 35.0 GPa. The static permittivity along that normal is 11.8.", "In a film that its substrate holds in the plane, the transverse coefficient e₃₁,f, which is the charge on its faces for a stretch in the plane, is up to 0.15 C/m² in size, with the film's normal along (x, y, z) = (0.01, 0.00, 1.00). With that normal, e₃₁,f is −0.15 C/m² for a stretch along (x, y, z) = (0.71, 0.71, −0.01), against +0.15 for one across that. Of the −0.15, −0.05 comes from the electrons with the atoms held, and −0.10 from the atoms' shifts, to which the vibration at 84 cm⁻¹ (83% O and 13% V, by kinetic energy) gives −0.07. The harvesting figure e₃₁,f²/ε is up to 0.22 GPa, with the normal along b, where e₃₁,f is 0.14 C/m² in size and the film's relative permittivity is 10.6.", "In size, the largest longitudinal d is 3.7 pC/N, along b. The largest voltage coefficient g of a plate with electrodes on its faces, which is d over the free crystal's permittivity, both along its normal, is 39.6 mV m/N, along b. The largest shear coefficient of any cut is 6.3 pC/N in size, with the field along (x, y, z) = (0.61, 0.00, 0.80), and the shear in a plane that contains the field. The hydrostatic coefficient, which is the polarisation that an equal pressure on all sides gives, is 3.0 pC/N in size. For a field along the polar axis, in whichever sense gives the larger result, the least of the three principal strain coefficients is −1.6 pC/N.", "For comparison, the crystal was relaxed again and calculated wholly in PBEsol, with a U of 3.9 eV on Mn and 2.4 eV on V. Its volume there is 0.3% larger. Its gap on the k-mesh is then 0.33 eV. That gives a largest longitudinal e of 0.40 C/m² and d of 4.9 pC/N. That relaxation, and any run in PBEsol with phonons or Berry phases, count in this record's times, but not in its values."]}, "run_times": {"this_property": ["r²SCAN+U finite-difference Γ-point phonons with their ground state (18 atoms, 168 k-points, spin-polarised): 39 min on 16 vCPUs (Intel Xeon).", "r²SCAN+U single point with Berry-phase polarisation, 64 runs (18 atoms, spin-polarised): from 35 s (252 k-points) to 2.9 min (392 k-points) on 16 vCPUs (Intel Xeon), summing to 1.7 h.", "HSE06 single point (18 atoms, 36 k-points, spin-polarised): 11 min on 16 vCPUs (Intel Xeon).", "HSE06 DFPT permittivity and Born charges with their ground state (18 atoms, 36 k-points, further k-points of its own for the field's response, spin-polarised): 12 min on 32 vCPUs (Intel Xeon).", "PBEsol+U single point, 8 runs (18 atoms, spin-polarised): from 15 s (24 k-points, light settings) to 53 s (36 k-points) on 4 vCPUs (Intel Xeon), summing to 4.1 min.", "PBEsol+U single point, 2 runs (18 atoms, spin-polarised): 25 s (168 k-points) and 27 s (192 k-points) on 16 vCPUs (Intel Xeon).", "PBEsol+U search for the lowest filling of the orbitals, 2 runs (18 atoms, 12 k-points, spin-polarised, light settings): 21 s to 3.0 min each on 4 vCPUs (Intel Xeon).", "PBEsol+U relaxation (18 atoms, 75 k-points, spin-polarised, 6 steps): 36 s on 16 vCPUs (Intel Xeon).", "PBEsol+U single point with band energies, 3 runs (18 atoms, 168 k-points, spin-polarised): from 37 s (bands at 25 k-points) to 50 s (bands at 170 k-points) on 16 vCPUs (Intel Xeon), summing to 2.1 min.", "PBEsol+U DFPT Γ-point phonons, permittivity and Born charges with their ground state (18 atoms, 168 k-points, further k-points of its own for the field's response, spin-polarised): 8.8 min on 16 vCPUs (Intel Xeon).", "PBEsol+U single point with Berry-phase polarisation, 9 runs (18 atoms, 392 k-points, spin-polarised): 47 to 94 s each on 16 vCPUs (Intel Xeon), summing to 11 min.", "Together these used 54 vCPU-hours."]}}